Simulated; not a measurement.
{"formula": "Hg3ZrSe2Br6", "space_group": "P-3m1", "property": "relaxed structure and formation energy", "method": {"name": "r²SCAN+rVV10", "program": "dft", "known_error": "On layered crystals in our tests, it missed measured formation enthalpies by 0.08 eV per atom and volumes by 1.9% on average. Its competing phases and elements may have used any of our builds. Put on one zero, their energies agreed within 0.13 meV per atom in nine of ten, but about one magnetic run in fifty ended in another state."}, "notes": ["A learned potential took the relaxation's first steps, and DFT finished it. No distortion of lower symmetry was looked for, except any that an order of spins or orbitals brings, so the crystal may be unstable against one.", "The values with spin–orbit coupling rest on a further run, with no atom moved. All the others leave it out.", "The hull is built from a list of measured and predicted phases of these elements, in the same method. Most of those were relaxed by a learned potential and then loosely by DFT, which in a few left the potential's cell as it was.", "In our tests the cohesive energies of 22 transition metals missed by 0.4 eV per atom on average, and a compound carries its elements' errors in proportion.", "The gap of a halide in r²SCAN+rVV10 is typically 25 to 35% too narrow, by our tests."], "caution": "Some of these results are doubtful; see the notes after them.", "values": {"formation_energy_eV_per_atom": -0.915, "energy_above_hull_meV_per_atom": 13, "cohesive_energy_eV_per_atom": 2.79, "band_gap_eV": 2.38, "gap_is_direct": false, "least_direct_gap_eV": 2.55, "density_g_per_cm3": 5.81, "volume_Å3_per_atom": 31.69, "magnetic_order": "none", "formation_energy_with_spin_orbit_eV_per_atom": -0.913, "band_gap_with_spin_orbit_eV": 2.29, "least_direct_gap_with_spin_orbit_eV": 2.49, "dimensions_of_bonding": 2, "is_polar": false, "nearest_neighbours_Å": {"Hg–Se": 2.54, "Zr–Br": 2.62}, "neighbours": {"Hg": "2 Se at 2.54 Å (180° apart) and 4 Br at 3.15 Å", "Zr": "6 Br at 2.62 Å [ZrBr₆ octahedron]", "Se": "3 Hg at 2.54 Å", "Br": "1 Zr at 2.62 Å and 2 Hg at 3.15 Å"}, "shortest_distances_of_other_pairs_Å": {"Hg–Hg": 3.87}, "lowest_mixture_of_other_formulas": [{"formula": "Hg3Se2Br2", "space_group": "C2/m", "share_of_atoms": 0.583, "formation_energy_eV_per_atom": -0.441, "structure_is_from": "the Materials Project"}, {"formula": "ZrBr4", "space_group": "P2/c", "share_of_atoms": 0.417, "formation_energy_eV_per_atom": -1.582, "structure_is_by_analogy": true}], "energy_above_that_mixture_meV_per_atom": 1}, "measured": ["Measured on Hg3Se2ZrBr6 (phase not stated): density 6.16 g/cm³ (calculated from lattice parameters, X-ray density).", "Measured on ZrHg3Se2Br6 (P21/c): volume 29.88 Å³/atom (diffraction)."], "structure": {"cell": {"a": 7.736, "c": 7.337}, "sites": [["Hg", "3e", 0.5, 0, 0], ["Zr", "1b", 0, 0, 0.5], ["Se", "2d", "1/3", "2/3", 0.1644], ["Br", "6i", 0.1619, 0.8381, 0.7014]], "relaxed_in": "r²SCAN+rVV10", "before_relaxation": {"source": "a calculated one from the Alexandria database", "space_group": "P-3m1", "cell": {"a": 7.938, "c": 7.498}, "sites": [["Hg", "3e", 0.5, 0, 0], ["Zr", "1b", 0, 0, 0.5], ["Se", "2d", "1/3", "2/3", 0.157], ["Br", "6i", 0.1588, 0.8412, 0.7006]]}}, "notes_on_the_results": {"notes": ["Through its 2 Se and 4 Br, Hg shares edges with 4 Hg, and corners with 4 Zr. Through its 6 Br, Zr shares corners with 12 Hg.", "The strongest bonds, judged by their lengths, form layers and separate ZrBr₆ groups, and the shortest contact between those is Hg–Br at 3.15 Å.", "The formation energy is relative to solid Hg, ω-Zr (lower in r²SCAN+rVV10 than its usual form), trigonal Se and solid Br₂.", "The crystal lies 13 meV per atom above another structure of this formula, a measured one (COD 1534930) in space group P2_1/c. That structure has a formation energy of −0.928 eV per atom and 29.7 Å³ per atom, and is listed with 24 atoms in its primitive cell. On its own mesh of k-points, that structure's gap is 2.5 eV in r²SCAN+rVV10.", "No moments survive from a start with parallel spins.", "The band gap is indirect, from Γ to L. The least direct gap lies at L."]}, "run_times": {"relaxation_and_ground_state": ["The learned potential PET-MAD, first guess at the structure, which DFT may not use (12 atoms): 12 s on 4 vCPUs (AMD EPYC).", "r²SCAN+rVV10 single point, 2 runs (12 atoms): 13 s (18 k-points) and 20 s (3×3×3 k-mesh, spin-polarised) on 4 vCPUs (Intel Xeon).", "r²SCAN+rVV10 relaxation (12 atoms, 3×3×3 k-mesh, 7 steps): 31 s on 4 vCPUs (Intel Xeon).", "r²SCAN+rVV10 relaxation (12 atoms, 5×5×5 k-mesh, 2 steps): 7 s on 16 vCPUs (Intel Xeon).", "r²SCAN+rVV10 single point with band energies (12 atoms, 3×3×3 k-mesh, bands at 41 k-points): 10 s on 16 vCPUs (Intel Xeon).", "r²SCAN+rVV10 single point with band energies (12 atoms, 3×3×3 k-mesh, bands at 22 k-points): 24 s on 4 vCPUs (Intel Xeon).", "r²SCAN+rVV10+SOC single point with band energies (12 atoms, 18 k-points, bands at 9 k-points): 10 s on 16 vCPUs (Intel Xeon).", "Together these used 14 vCPU-minutes."]}}